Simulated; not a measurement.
{"molecule": "SiH(NEt2)", "what": "The cross section and rate for the ionisation of (diethylamido)hydridosilicon by electrons, with its polarisability, in the gas", "formula": "C4H11NSi", "ligands": {"NEt2": "diethylamido"}, "about": "Each species is calculated as one molecule in vacuum, in its lowest form found. Molecules are chosen to fill series, and some have never been made.", "series": ["The ions of MH(NEt2), in the gas", "The ions of Si(NEt2)X, in the gas", "The ions of SiHX, in the gas", "The ions of SiHₙ(NEt2), in the gas", "The ions of SiH₂₋ₙ(NEt2)ₙ, in the gas", "The ions of SiH(NEt2)ₙ, in the gas"], "method": {"structure": "The lowest form found of the neutral, a singlet, from starts that the learned potential OrbMol-v2 proposed. It was relaxed in ωB97X-D3(BJ), in PySCF.", "cross_section": "The binary-encounter-Bethe (BEB) model of Kim and Rudd (Phys. Rev. A 50, 3954), a formula with no fitted constant, on the binding and kinetic energies of Hartree–Fock orbitals from PySCF 2.15.1. Those are in def2-TZVP. The level with the largest share (96%) of the orbital that ωB97X-D3(BJ)'s ion lacks is moved to ωB97M-V's vertical ionisation energy, as is any that lies above that, and the others keep Hartree–Fock's energies, which are often too deep. The rates depend strongly on those levels, so they're rougher than the peak. It's the total over all the ions that a collision gives, but leaves out excitation followed by autoionisation. Orbitals of like energies are listed together. Atoms beyond Ne have that basis uncontracted, and SBKJC core potentials, after Huo and Kim (Chem. Phys. Lett. 319, 576). Ionisation from those cores is left out.", "on_G₀W₀'s_levels": "The same sum, on ωB97X-D3(BJ)'s orbitals in that basis, with their binding energies from PySCF's G₀W₀ (density-fitted, by analytic continuation), and with no level moved. Each estimates a band of the photoelectron spectrum, without spin–orbit coupling, though beyond about 20 eV a real band often breaks up into satellites. Levels that DFT puts deeper than 40 eV only keep DFT's energies, and are marked so. A level's make-up is Löwdin's, in the free atoms' orbitals.", "dipole_and_polarisability": "ωB97M-V without its VV10 term, in PySCF, with all electrons in x2c-TZVPPall and diffuse functions. The polarisability is the electronic part alone, from the dipole in small static fields."}, "checks_against_measurements": ["On 13 measured peak cross sections of main-group molecules (etchants, CO2 and halides of Si, Ga, Ge and Sn), BEB on Hartree–Fock's levels is off by a mean of 1.54 Å² (20.6%), and it misses the limits that were set beforehand (20% in values, 50% in their differences, and 85% of those with the right sign). Its mean signed error is -9.8%, and its largest is 3.71 Å². Its differences between related molecules are 38% off, and 10 of the 11 that are clearly not zero have the right sign. On those 13, BEB on G₀W₀'s levels is off by 22.7%, and misses the limits too. On 7 more (alcohols, oxides of nitrogen and C2H2), which are too few to judge, the two are off by 12.5% and 20.6%, or 16.1% and 19.5% with a rough value for SiMe4.", "The rates, and the cross sections away from the peak, aren't checked.", "On 240 measured photoelectron bands up to 20 eV, of 50 small closed-shell molecules with no metal (matched in order), G₀W₀ is off by a mean of 0.24 eV (1.6%) and at most 1.0 eV, which passes the limit of 3% that was set beforehand. On 58 measured first bands of closed shells, many with heavy atoms, G₀W₀ is off by a mean of 0.15 eV (1.3%) and at most 0.5 eV, which passes the limit of 3% that was set beforehand. Radicals' aren't checked.", "On 16 measured polarisabilities (of hydrides, halides, three metallocenes and OsO4), ωB97M-V is off by a mean of 0.31 Å³ (3.6%), which passes the limit of 6% that was set beforehand, as do its trends. It had no case like this one, so this counts as unchecked."], "vertical_ionisation_energy_eV": {"ωB97M-V": 8.33, "PBE0-D3(BJ)": 8.12, "r²SCAN-D4": 8.0, "B2GP-PLYP-D3(BJ)": 8.17, "CCSD(T)": 8.31}, "Hartree–Fock_orbitals_[binding_eV,kinetic_eV,electrons]": [[8.5, 14.3, 2, "moved to the ionisation energy"], [10.2, 39.5, 2], [12.6, 31.4, 2], [13.3, 32.3, 2], [13.7, 27.6, 2], [14.2, 30.0, 4], [15.0, 26.0, 2], [15.5, 32.4, 2], [16.0, 28.0, 2], [16.5, 23.6, 2], [17.6, 28.4, 2], [19.0, 26.4, 2], [21.9, 34.6, 2], [23.5, 35.0, 2], [26.5, 38.1, 2], [28.0, 36.4, 2], [32.9, 45.4, 2], [305.9, 435.9, 8], [423.4, 601.9, 2]], "BEB_cross_section_Å²": {"10 eV": 0.539, "12 eV": 1.34, "15 eV": 2.84, "20 eV": 6.43, "30 eV": 11.7, "50 eV": 15.8, "70 eV": 16.5, "100 eV": 15.9, "200 eV": 12.4, "500 eV": 7.17, "1000 eV": 4.32}, "its_peak": {"eV": 70, "Å²": 16.5}, "BEB_rate_coefficient_for_Maxwellian_electrons_m³_per_s": {"kT = 2 eV": {"value": 7e-16, "with_the_methods'_highest_and_lowest_ionisation_energies": [7e-16, 8.4e-16]}, "kT = 3 eV": {"value": 4.5e-15, "with_the_methods'_highest_and_lowest_ionisation_energies": [4.5e-15, 5e-15]}, "kT = 5 eV": {"value": 2.5e-14, "with_the_methods'_highest_and_lowest_ionisation_energies": [2.5e-14, 2.7e-14]}, "kT = 10 eV": {"value": 1.2e-13, "with_the_methods'_highest_and_lowest_ionisation_energies": [1.2e-13, 1.2e-13]}}, "on_G₀W₀'s_levels": {"G₀W₀_levels_[binding_eV,kinetic_eV,electrons,make-up]": [[8.5, 15.3, 2, "53% Si 3p, 27% Si 3s"], [9.4, 39.8, 2, "60% N 2p"], [11.8, 32.4, 2, "39% H 1s, 28% C 2p"], [12.6, 32.5, 2, "48% C 2p, 42% H 1s"], [12.9, 28.7, 2, "41% C 2p, 38% H 1s"], [13.4, 30.7, 4, "61% C 2p, 32% H 1s"], [14.2, 27.0, 2, "52% C 2p, 34% H 1s"], [14.5, 32.9, 2, "60% C 2p"], [15.0, 28.8, 2, "64% C 2p, 23% H 1s"], [15.4, 23.4, 2, "46% C 2p, 30% H 1s"], [16.3, 29.1, 2, "54% C 2p, 21% N 2p"], [17.4, 27.0, 2, "40% C 2p, 23% H 1s"], [19.6, 34.6, 2, "27% H 1s, 23% C 2s"], [21.1, 36.0, 2, "36% C 2s, 31% H 1s"], [23.3, 39.1, 2, "42% C 2s, 26% H 1s"], [24.6, 37.4, 2, "58% C 2s, 25% H 1s"], [28.0, 45.9, 2, "42% N 2s, 27% C 2s"], [279.9, 435.5, 8, "99% C 1s", "DFT's"], [392.3, 601.4, 2, "100% N 1s", "DFT's"]], "BEB_cross_section_Å²": {"10 eV": 0.507, "12 eV": 1.35, "15 eV": 3.27, "20 eV": 7.43, "30 eV": 13.2, "50 eV": 17.6, "70 eV": 18.2, "100 eV": 17.4, "200 eV": 13.5, "500 eV": 7.76, "1000 eV": 4.67}, "its_peak": {"eV": 68, "Å²": 18.2}, "BEB_rate_coefficient_for_Maxwellian_electrons_m³_per_s": {"kT = 2 eV": 7.2e-16, "kT = 3 eV": 4.9e-15, "kT = 5 eV": 2.8e-14, "kT = 10 eV": 1.4e-13}, "agreement": "Its first level, at 8.54 eV, is 3% above ωB97M-V's vertical ionisation energy. Its peak is 10% above that on Hartree–Fock's levels, and its rate at kT = 3 eV is 9% above theirs."}, "in_ωB97M-V": {"dipole_moment_D": 2.21, "mean_polarisability_Å³": 13.9}, "atoms_in_ωB97X-D3(BJ)_Å": "Si 0.000 0.000 0.000; H 1.528 -0.005 -0.076; C -1.911 -3.138 -0.297; C -1.474 -2.162 0.792; N -0.135 -1.604 0.564; C 0.966 -2.514 0.895; C 1.299 -2.516 2.385; H -1.227 -3.997 -0.379; H -1.940 -2.632 -1.275; H -2.917 -3.532 -0.081; H -1.505 -2.652 1.781; H -2.185 -1.322 0.836; H 0.708 -3.535 0.564; H 1.849 -2.206 0.319; H 0.428 -2.800 2.997; H 1.627 -1.514 2.704; H 2.109 -3.231 2.602", "run_times": ["ωB97X-D3(BJ) relaxations of a neutral species, with its vibrations, and its single points in four functionals and with spin–orbit coupling, and its ions at that structure, its Hartree–Fock orbitals and its dipole in small fields, in PySCF (17 atoms): 432 s on 8 vCPUs (AMD EPYC).", "a repeat of a neutral's Hartree–Fock orbitals, in PySCF (17 atoms): 13 s on 16 vCPUs (AMD EPYC).", "ωB97X-D3(BJ) single points of a neutral and its cation, with the neutral's Hartree–Fock orbitals and G0W0 levels, in PySCF (17 atoms): 98 s on 4 vCPUs (Intel Xeon)."]}